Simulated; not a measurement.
{"formula": "Zn2TiO4", "space_group": "C2", "property": "spin–orbit splittings at the band edges", "method": {"name": "r²SCAN with spin–orbit coupling", "program": "dft", "known_error": "In our tests on 11 semiconductors with no atom heavier than tellurium, r²SCAN's split-off energies were typically 5% under the measured ones (in Carrier and Wei, arXiv:cond-mat/0403409), while its gaps are usually too narrow, and its spin splittings have had only one test against measurement (Sakano et al., arXiv:1205.3005)."}, "notes": ["The bands, and so the gap, were made self-consistent with spin–orbit coupling, with no atom moved.", "Coordinates of k are in the reciprocal axes of the conventional cell.", "The remaining notes are on the crystal's structure and ground state.", "The gap in r²SCAN is typically 20 to 30% too narrow, by our tests."], "values": {"r²SCAN_gap_without_the_coupling_eV": 2.6, "r²SCAN_gap_with_the_coupling_eV": 2.59, "valence_top_at": "zone-boundary point k = (1, 0, −0.5)", "conduction_bottom_at": "Γ", "valence_spin_splitting_meV": 0, "valence_spin_splitting_coefficient_α_eV_Å": "under 0.05", "conduction_spin_splitting_meV": 0, "conduction_spin_splitting_coefficient_α_eV_Å": "under 0.05"}, "measured": ["Measured on Zn2TiO4 (cubic inverse spinel, Fd-3m): optical gap 3.44 eV (direct Tauc plot, phase assigned within multiphase powder, diffuse reflectance Tauc plot).", "Measured on Zn2TiO4 (cubic inverse spinel, Fd-3m): optical gap 3.56 eV (direct Tauc plot, phase assigned within multiphase powder, diffuse reflectance Tauc plot)."], "structure": {"cell": {"a": 16.764, "b": 11.994, "c": 6.003, "beta": 90.19}, "sites": [["Zn", "2a", 0, -0.0003, 0], ["Zn", "2b", 0, 0.5, 0.5], ["Zn", "4c", 0.0623, 0.7509, 0.7457], ["Zn", "4c", 0.0632, 0.2517, 0.7439], ["Zn", "4c", 0.1249, 0.8784, 0.2495], ["Zn", "4c", 0.1252, 0.3782, 0.2589], ["Zn", "4c", 0.1862, 0.0052, 0.7608], ["Zn", "4c", 0.188, 0.5044, 0.7558], ["Zn", "4c", 0.249, 0.2563, 0.5037], ["Ti", "2a", 0, 0.4963, 0], ["Ti", "2b", 0, 0.997, 0.5], ["Ti", "4c", 0.1244, 0.1293, 0.2484], ["Ti", "4c", 0.1256, 0.627, 0.2628], ["Ti", "4c", 0.2479, 0.7591, 0.9955], ["O", "4c", 0.0001, 0.3901, 0.7641], ["O", "4c", 0.0007, 0.8903, 0.7329], ["O", "4c", 0.0082, 0.1207, 0.2639], ["O", "4c", 0.0086, 0.6203, 0.235], ["O", "4c", 0.1165, 0.5096, 0.0162], ["O", "4c", 0.118, 0.0125, 0.4898], ["O", "4c", 0.1218, 0.0086, 0.0316], ["O", "4c", 0.1253, 0.5113, 0.4774], ["O", "4c", 0.1263, 0.7468, 0.47], ["O", "4c", 0.1273, 0.2474, 0.4739], ["O", "4c", 0.1321, 0.2433, 0.0145], ["O", "4c", 0.1329, 0.7451, 0.0096], ["O", "4c", 0.2418, 0.1363, 0.2401], ["O", "4c", 0.2412, 0.6349, 0.2302], ["O", "4c", 0.2496, 0.3651, 0.768], ["O", "4c", 0.2498, 0.8666, 0.7644]], "relaxed_in": "r²SCAN", "starting_structure": "a calculated one from the Materials Project"}, "ground_state": {"method": "r²SCAN", "program": "dft", "energy_above_hull_meV_per_atom": 17, "magnetic_order": "none"}, "notes_on_the_results": {"notes": ["Without the coupling, neither edge is a threefold level that lies clear of the other bands, so no split-off energy is given.", "Spins at the valence edge: the band's two branches lie within 1 meV of each other. Near the zone-boundary point k = (1, 0, −0.5) they have no splitting that is linear in k, or one with a coefficient under 0.05 eV Å. The fit gives about 0.007, which is too small to be resolved here.", "Spins at the conduction edge: the band's two branches lie within 1 meV of each other. Near Γ they have no splitting that is linear in k, or one with a coefficient under 0.05 eV Å. The fit gives about 0.006, which is too small to be resolved here."]}, "run_times": {"this_property": ["r²SCAN+SOC single point with band energies (56 atoms, 16 k-points, with a search for the band edges over many further k-points): 8.8 min on 16 vCPUs (Intel Xeon)."]}}